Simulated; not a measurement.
{"title": "The residual resistivity of PtAl (B20) with vacancies on sites of Al, 6.2 for each 100 of all its sites, which is 12% of its Al sites", "composition, at.%": {"Al": 46.7, "Pt": 53.3}, "the perfect crystal": "PtAl (B20), P2_13 (198)", "series": ["The residual resistivity of PtAl (B20) with vacancies on sites of Al", "The residual resistivity of PtAl (B20) with defects, about 6 for each 100 of all the crystal's sites", "The residual resistivity of aluminides with vacancies on sites of Al, about 6 for each 100 of all the crystal's sites"], "method": "The Kubo–Greenwood formula, summed by our own script on the levels and velocities of plane-wave PAW DFT in VASP 6.6.1, in r²SCAN, PBEsol and LDA, all on structures that PBEsol relaxed at 400 eV on 2×2×2 k-points. Each method has one self-consistent run on each cell, on 8 other inequivalent k-points, at 400 eV, with a Gaussian smearing of 0.1 eV and the PBE PAW datasets Al and Pt. The runs have no spin, and no moments were tried. A periodic cell conducts perfectly by itself, so each one's conductivity, as a mean over directions, was summed with an added scattering rate η of 0.1 to 0.5 eV (a Lorentzian's half width), and fitted to 1/(ρ + aη) + cη. The result is the cells' mean ρ, and the extrapolation is our own. The atoms are at rest, so it leaves out phonons, as well as grain boundaries, surfaces, spin–orbit coupling and localisation beyond the cell.", "structures found by": "Three supercells of different shapes each had 96 Al and 96 Pt sites. In each, 12 random Al atoms were taken out. Each cell was shaken and relaxed on the learned potential PET-MAD, and PBEsol then relaxed its atoms and its cell. The disorder is frozen in, and wasn't annealed. We didn't calculate whether the crystal would hold so much, or would hold it in this form, so a real film may instead have other defects, clusters or a second phase.", "our tests": "We compared about 680 of our results with about 3 defects for each 100 sites, in PBEsol, with the dilute limit by another method and program, which they needn't match exactly. In hosts with ample carriers, about 530 defects with no spin gave a median of 0.99 times that limit, with four fifths between 0.78 and 1.22 times, and all between 0.3 and 2.5. Another 70 weak scatterers, whose limit is under 5 µΩ·cm, gave 0.8 to 2.3 times, and 34 that were run with spin 0.2 to 1.9. In semimetals and other hosts with few carriers, 46 gave 0.1 to 3.3 times. That leaves out the cases that we call unresolved and ten whose guests lay in another place, and no larger amount was compared. The functionals share these errors, so their spread is no bound on them.", "lab check": "This method narrowly passed its lab check on crystals. r²SCAN (or PBEsol, for three with moments) was off by a factor of 1.32 on average, where our limit for passing is 1.35, against the measured residual resistivities of 21 crystals with 2 to 26% of vacancies or solutes. It gave 0.6 to 1.3 times the measured value, but 3.5 times for one nitride whose perfect crystal is unstable. It put in the right order all ten pairs that differ only in amount, and whose measured values differ by over 20%. None had interstitials or exchanged atoms, and none was of NiAl, TiN, Ru, Mo, Rh or Ir.", "doubts": ["The perfect crystal should give zero, but gives 13 µΩ·cm in r²SCAN, 15 µΩ·cm in PBEsol and 14 µΩ·cm in LDA, as the fit can take low transitions between a crystal's own bands for scattering. This value may be too high by about as much.", "Some of these results are doubtful; see the notes after them."], "results": {"r²SCAN": {"the residual resistivity, in µΩ·cm": 78.7, "the same from each cell alone, µΩ·cm": [77.3, 81.2, 77.7], "the same from η of 0.2 to 0.6 eV, µΩ·cm": 83.5, "the same for the perfect crystal, which should give zero, µΩ·cm": 12.7, "states at the Fermi level, per eV and atom": 0.34}, "PBEsol": {"the residual resistivity, in µΩ·cm": 76.8, "the same from each cell alone, µΩ·cm": [74.9, 79.4, 76.1], "the same from η of 0.2 to 0.6 eV, µΩ·cm": 81.5, "the same for the perfect crystal, which should give zero, µΩ·cm": 14.5, "states at the Fermi level, per eV and atom": 0.37, "the perfect crystal's states there": 0.12}, "LDA": {"the residual resistivity, in µΩ·cm": 75.9, "the same from each cell alone, µΩ·cm": [73.8, 78.6, 75.3], "the same from η of 0.2 to 0.6 eV, µΩ·cm": 80.6, "the same for the perfect crystal, which should give zero, µΩ·cm": 14.5, "states at the Fermi level, per eV and atom": 0.36, "the perfect crystal's states there": 0.12}}, "the methods' range, as % of their mean": 4, "the resistivity over the number of defects for each 100 of all the sites, µΩ·cm": {"r²SCAN": 13, "PBEsol": 12, "LDA": 12}, "each element's rough share of the states at the Fermi level within the atoms' spheres, in r²SCAN, %": {"Al": 11, "Pt": 89}, "the relaxed cells, in PBEsol": {"density, g/cm³": 12.9, "the perfect crystal's density, g/cm³": 12.8, "swelling over the perfect crystal with as many sites, % by volume (unsure by 0.5 points or more)": -2.6, "the largest principal strain of any cell against the perfect crystal, at equal volumes, % (unsure by up to 2 points)": 0.2, "rms move of the atoms from their sites, Å": 0.07, "shortest and typical distance from an atom of the first element to the nearest of the second, Å": {"Al–Al": [2.85, 2.94], "Al–Pt": [2.47, 2.54], "Pt–Pt": [2.79, 2.93]}}, "the first cell": {"vectors, Å": [[-0.015, -9.642, -9.666], [-0.014, -9.642, 9.666], [-14.476, -0.022, -0.001]], "atoms, Å": [["Al", -5.66, -10.38, 4.14], ["Al", -6.49, -13.72, 1.67], ["Al", -7.98, -11.32, 0.72], ["Al", -8.89, -12.8, 3.23], ["Al", -5.56, -5.63, -0.75], ["Al", -7.96, -6.56, -4.05], ["Al", -8.85, -8.04, -1.69], ["Al", -6.48, -8.85, 1.71], ["Al", -7.97, -6.45, 0.84], ["Al", -8.84, -7.94, 3.25], ["Al", -5.57, -15.2, -0.78], ["Al", -6.51, -8.89, 6.5], ["Al", -8.88, -7.98, 7.92], ["Al", -5.59, -10.35, 8.88], ["Al", -6.49, -4.09, -3.19], ["Al", -8.87, -3.16, -1.73], ["Al", -5.62, -10.37, -5.46], ["Al", -6.57, -4.07, 1.74], ["Al", -7.99, -1.68, 0.76], ["Al", -5.58, -10.44, -0.81], ["Al", -6.52, -13.94, -3.34], ["Al", -8.0, -11.35, -4.09], ["Al", -8.97, -12.86, -1.69], ["Al", -5.44, -5.72, -5.56], ["Al", -6.44, -8.88, -7.95], ["Al", -8.01, -16.12, 0.74], ["Al", -8.9, -8.0, -6.49], ["Al", -0.71, -10.44, 4.03], ["Al", -1.67, -13.68, 1.68], ["Al", -3.17, -11.3, 0.72], ["Al", -4.1, -12.84, 3.17], ["Al", -0.77, -5.59, -0.77], ["Al", -1.76, -8.85, -3.22], ["Al", -4.13, -8.04, -1.75], ["Al", -0.76, -5.57, 4.09], ["Al", -1.64, -8.93, 1.67], ["Al", -3.19, -6.48, 0.75], ["Al", -4.1, -7.93, 3.22], ["Al", -0.79, -15.19, -0.76], ["Al", -1.73, -8.87, 6.51], ["Al", -3.21, -6.49, 5.61], ["Al", -0.79, -10.37, 8.92], ["Al", -1.69, -4.13, -3.2], ["Al", -3.2, -11.32, 5.58], ["Al", -4.07, -3.2, -1.68], ["Al", -0.84, -10.34, -5.59], ["Al", -1.68, -4.06, 1.67], ["Al", -3.18, -1.62, 0.76], ["Al", -4.15, -12.82, -6.48], ["Al", -0.72, -10.44, -0.74], ["Al", -1.79, -13.67, -3.16], ["Al", -3.29, -11.27, -4.07], ["Al", -0.8, -15.19, 4.09], ["Al", -1.78, -8.84, -7.99], ["Al", -3.23, -16.12, 0.7], ["Al", -10.37, -10.41, 4.08], ["Al", -11.48, -13.61, 1.69], ["Al", -10.39, -5.6, -0.73], ["Al", -11.31, -8.95, -3.18], ["Al", -12.84, -6.48, -4.09], ["Al", -13.75, -8.02, -1.67], ["Al", -10.33, -5.55, 4.1], ["Al", -11.33, -8.97, 1.66], ["Al", -12.82, -6.52, 0.76], ["Al", -13.7, -8.07, 3.16], ["Al", -10.46, -15.16, -0.8], ["Al", -11.27, -8.88, 6.49], ["Al", -12.76, -6.46, 5.61], ["Al", -13.75, -17.62, -1.65], ["Al", -10.4, -10.41, 8.89], ["Al", -11.31, -4.07, -3.19], ["Al", -12.84, -11.31, 5.52], ["Al", -13.74, -3.18, -1.68], ["Al", -10.37, -10.5, -5.59], ["Al", -11.27, -4.07, 1.73], ["Al", -12.81, -1.67, 0.77], ["Al", -13.73, -12.82, -6.46], ["Al", -10.41, -10.44, -0.74], ["Al", -12.83, -11.4, -4.06], ["Al", -13.71, -12.8, -1.67], ["Al", -10.44, -15.22, 4.06], ["Al", -11.31, -8.91, -7.99], ["Al", -12.83, -16.09, 0.75], ["Al", -13.77, -7.97, -6.47], ["Pt", -8.98, -13.74, 0.78], ["Pt", -7.94, -10.4, 3.13], ["Pt", -6.53, -12.8, 4.13], ["Pt", -5.58, -11.32, 1.69], ["Pt", -8.92, -8.97, -4.08], ["Pt", -7.96, -5.6, -1.65], ["Pt", -6.52, -8.01, -0.71], ["Pt", -5.59, -6.56, -3.16], ["Pt", -8.91, -8.9, 0.75], ["Pt", -7.88, -5.54, 3.32], ["Pt", -6.5, -7.87, 4.17], ["Pt", -5.56, -6.43, 1.76], ["Pt", -8.87, -9.0, 5.54], ["Pt", -8.0, -15.23, -1.71], ["Pt", -6.55, -17.58, -0.75], ["Pt", -5.47, -16.22, -3.05], ["Pt", -8.89, -4.16, -4.11], ["Pt", -7.99, -10.41, 7.96], ["Pt", -6.48, -3.15, -0.73], ["Pt", -5.58, -11.34, 6.5], ["Pt", -8.94, -4.07, 0.71], ["Pt", -7.99, -10.37, -6.53], ["Pt", -6.56, -12.78, -5.57], ["Pt", -5.59, -11.29, -7.97], ["Pt", -8.95, -13.74, -4.11], ["Pt", -7.96, -10.41, -1.73], ["Pt", -6.58, -12.82, -0.76], ["Pt", -5.59, -11.53, -3.11], ["Pt", -8.93, -18.54, 0.73], ["Pt", -7.95, -15.23, 3.17], ["Pt", -6.5, -8.0, -5.53], ["Pt", -5.54, -16.18, 1.69], ["Pt", -4.13, -13.66, 0.68], ["Pt", -3.19, -10.37, 3.15], ["Pt", -1.7, -12.76, 4.07], ["Pt", -0.67, -11.36, 1.67], ["Pt", -4.14, -8.77, -4.19], ["Pt", -3.17, -5.64, -1.72], ["Pt", -1.7, -8.0, -0.74], ["Pt", -0.76, -6.53, -3.18], ["Pt", -4.1, -8.91, 0.75], ["Pt", -3.14, -5.54, 3.18], ["Pt", -1.66, -8.0, 4.09], ["Pt", -0.75, -6.49, 1.68], ["Pt", -4.13, -8.9, 5.57], ["Pt", -3.19, -15.12, -1.68], ["Pt", -1.73, -17.6, -0.78], ["Pt", -0.79, -16.11, -3.14], ["Pt", -4.08, -4.14, -4.1], ["Pt", -3.17, -10.38, 7.98], ["Pt", -1.68, -3.16, -0.74], ["Pt", -0.78, -11.32, 6.5], ["Pt", -4.12, -4.08, 0.76], ["Pt", -3.25, -10.32, -6.49], ["Pt", -1.72, -12.77, -5.57], ["Pt", -0.78, -11.27, -7.97], ["Pt", -4.16, -13.78, -4.18], ["Pt", -3.19, -10.39, -1.72], ["Pt", -1.72, -12.78, -0.75], ["Pt", -0.8, -11.29, -3.17], ["Pt", -4.15, -18.51, 0.64], ["Pt", -3.14, -15.2, 3.07], ["Pt", -1.78, -7.91, -5.59], ["Pt", -0.78, -16.13, 1.66], ["Pt", -13.8, -13.74, 0.68], ["Pt", -12.8, -10.5, 3.06], ["Pt", -11.34, -12.79, 4.08], ["Pt", -10.36, -11.34, 1.68], ["Pt", -13.75, -8.93, -4.1], ["Pt", -12.8, -5.58, -1.66], ["Pt", -11.33, -8.01, -0.75], ["Pt", -10.41, -6.53, -3.15], ["Pt", -13.71, -8.97, 0.73], ["Pt", -12.8, -5.59, 3.17], ["Pt", -11.29, -7.97, 4.1], ["Pt", -10.39, -6.52, 1.7], ["Pt", -13.74, -8.91, 5.59], ["Pt", -12.81, -15.19, -1.72], ["Pt", -11.33, -17.61, -0.75], ["Pt", -10.35, -16.11, -3.16], ["Pt", -13.76, -13.7, 5.54], ["Pt", -12.83, -10.39, 7.99], ["Pt", -11.32, -3.16, -0.74], ["Pt", -10.38, -11.32, 6.48], ["Pt", -13.73, -4.1, 0.76], ["Pt", -12.83, -10.39, -6.48], ["Pt", -11.33, -12.84, -5.52], ["Pt", -10.36, -1.71, 1.69], ["Pt", -13.81, -13.78, -4.05], ["Pt", -12.78, -10.43, -1.69], ["Pt", -11.39, -12.77, -0.67], ["Pt", -10.43, -11.4, -3.15], ["Pt", -13.77, -18.54, 0.77], ["Pt", -12.88, -15.17, 3.17], ["Pt", -11.32, -8.02, -5.57], ["Pt", -10.43, -16.12, 1.67]]}, "notes_on_the_results": {"doubts": ["The perfect crystal has few or slow carriers, which so few k-points sample poorly, so with few or weak defects the value may be off severalfold.", "Spin–orbit coupling, which these values lack, lowered the resistivity of a lone defect of their sort by 30% in our other runs."]}, "run_times": ["relaxations with the learned potential PET-MAD, and not DFT, 4 runs (180 to 192 atoms): 23 to 38 s each on 4 vCPUs (AMD EPYC, Intel Xeon).", "PBEsol relaxation, in VASP, 4 runs (180 to 192 atoms): 502 to 1,660 s each on 32 vCPUs (AMD EPYC, Intel Xeon).", "r²SCAN single point with optical matrix elements, in VASP, 6 runs (180 to 192 atoms): 1,179 to 2,272 s each on 32 vCPUs (AMD EPYC, Intel Xeon).", "PBEsol single point with optical matrix elements, in VASP, 6 runs (180 to 192 atoms): 783 to 1,744 s each on 32 vCPUs (AMD EPYC, Intel Xeon).", "LDA single point with optical matrix elements, in VASP, 6 runs (180 to 192 atoms): 755 to 1,464 s each on 32 vCPUs (AMD EPYC, Intel Xeon)."]}